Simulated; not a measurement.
{"formula": "ZrGaAl6", "space_group": "Cmmm", "property": "relaxed structure and formation energy", "method": {"name": "r²SCAN", "program": "dft", "known_error": "On alloys and other crystals with few anions or none in our tests, it missed measured formation enthalpies by 0.05 eV per atom and volumes by 1.5% on average. Its competing phases and elements may have used any of our builds. Put on one zero, their energies agreed within 0.13 meV per atom in nine of ten, but about one magnetic run in fifty ended in another state."}, "notes": ["A learned potential took the relaxation's first steps, and DFT finished it. No distortion of lower symmetry was looked for, except any that an order of spins or orbitals brings, so the crystal may be unstable against one.", "The hull is built from a list of measured and predicted phases of these elements, in the same method. Most of those were relaxed by a learned potential and then loosely by DFT, which in a few left the potential's cell as it was.", "In our tests the cohesive energies of 22 transition metals missed by 0.4 eV per atom on average, and a compound carries its elements' errors in proportion.", "The states at the Fermi level are averaged over about 0.1 eV.", "A label such as Al1 counts that element's sites, in the structure's order.", "The formation energy is relative to ω-Zr (lower in r²SCAN than its usual form), α-Ga and fcc Al.", "Our list of phases has no other structure of this formula, so none was compared."], "caution": "Some of these results are doubtful; see the notes after them.", "structure": {"cell": {"a": 5.938, "b": 9.453, "c": 4.832}, "sites": [["Zr", "2a", 0, 0, 0], ["Ga", "2b", 0.5, 0, 0], ["Al", "4e", 0.25, 0.25, 0], ["Al", "4h", 0.2823, 0, 0.5], ["Al", "4j", 0, 0.2245, 0.5]], "relaxed_in": "r²SCAN", "before_relaxation": {"source": "a calculated one from the Alexandria database", "space_group": "Cmmm", "cell": {"a": 5.892, "b": 9.664, "c": 4.893}, "sites": [["Zr", "2a", 0, 0, 0], ["Ga", "2b", 0.5, 0, 0], ["Al", "4e", 0.25, 0.25, 0], ["Al", "4h", 0.2784, 0, 0.5], ["Al", "4j", 0, 0.2253, 0.5]]}}, "values": {"formation_energy_eV_per_atom": -0.149, "energy_above_hull_meV_per_atom": 121, "cohesive_energy_eV_per_atom": 3.91, "band_gap_eV": 0.0, "states_at_fermi_level_per_eV_per_atom": 0.37, "unenhanced_sommerfeld_coefficient_mJ_per_K2_per_mol_of_atoms": 0.88, "density_g_per_cm3": 3.95, "volume_Å3_per_atom": 16.95, "magnetic_order": "antiferromagnetic", "kind_of_order_is_decided_in_this_method": false, "net_moment_μB_per_formula_unit": 0.0, "dimensions_of_bonding": 3, "is_polar": false, "nearest_neighbours_Å": {"Al–Al": 2.58, "Ga–Al": 2.74, "Zr–Al": 2.79}, "neighbours": {"Zr": "12 Al (4 at 2.79, 4 at 2.94 and 4 at 3.22 Å) and 2 Ga at 2.97 Å", "Ga": "8 Al (4 at 2.74 and 4 at 2.79 Å) and 2 Zr at 2.97 Å", "Al1": "2 Zr at 2.79 Å, 2 Ga at 2.79 Å and 6 Al (4 at 2.85 and 2 at 2.97 Å)", "Al2": "5 Al (1 at 2.58, 2 at 2.70 and 2 at 2.91 Å), 2 Ga at 2.74 Å and 2 Zr at 2.94 Å", "Al3": "10 Al at 2.70 to 3.01 Å and 2 Zr at 3.22 Å"}, "lowest_mixture_of_other_formulas": [{"formula": "Al", "share_of_atoms": 0.5}, {"formula": "ZrAl3", "space_group": "I4/mmm", "share_of_atoms": 0.25, "formation_energy_eV_per_atom": -0.525, "structure_is_from": "the Materials Project"}, {"formula": "ZrGa2Al", "space_group": "I4/mmm", "share_of_atoms": 0.25, "formation_energy_eV_per_atom": -0.557, "structure_is_from": "our own calculations"}], "energy_above_that_mixture_meV_per_atom": 121}, "notes_on_the_results": {"notes": ["The magnetic order is undecided, since the lowest states are too close to rank with confidence. DFT often gives a metal weak moments that the real one lacks, so this one's may not be real."]}, "run_times": {"relaxation_and_ground_state": ["The learned potential PET-MAD, first guess at the structure, which DFT may not use (8 atoms): 12 s on 4 vCPUs (Intel Xeon).", "r²SCAN single point, 9 runs (8 atoms): from 6 s (240 k-points, light settings) to 17 s (240 k-points, spin-polarised, light settings) on 4 vCPUs, summing to 99 s.", "r²SCAN single point, 8 runs (spin-polarised): from 5 s (8 atoms, 672 k-points) to 27 s (16 atoms, 336 k-points) on 16 vCPUs, summing to 87 s.", "r²SCAN relaxation, 3 runs (8 atoms): from 9 s (672 k-points, 4 steps) to 14 s (672 k-points, spin-polarised, 6 steps) on 16 vCPUs, summing to 33 s.", "r²SCAN single point with band energies (16 atoms, 336 k-points, bands at 250 k-points, spin-polarised): 36 s on 16 vCPUs (AMD EPYC).", "Together these used 49 vCPU-minutes."]}}